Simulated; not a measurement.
{"reaction": "Bi(NEt2)3 + NH3 → Bi(NH2)(NEt2)2 + HNEt2", "what": "Exchange of NEt2 in tris(diethylamido)bismuth with NH3, in the gas", "ligands": {"NEt2": "diethylamido", "NH2": "amido"}, "about": "Each species is calculated as one uncharged molecule in vacuum, in its lowest form found, whatever its form in a real solid, liquid or vapour. Molecules are chosen to fill series, and some have never been made.", "series": ["Exchange of NEt2 in M(NEt2)3 with NH3, in the gas", "Exchange of X in BiX3 with NH3, in the gas"], "method": {"program": "The DFT code, in Gaussian basis sets, with all electrons and scalar relativity (X2C).", "structures": "Shapes, conformers and spins were searched with the learned potential OrbMol-v2. The lowest few of each spin were then relaxed in PBE0-D3(BJ), which also gave the harmonic vibrations. That used x2c-TZVPPall on C and H, and the energies' basis on other atoms.", "energies": "Single points on those structures, each with a search for lower electronic states, in x2c-TZVPPall (quadruple zeta from K on) with added diffuse functions, and with no counterpoise correction. Open shells are unrestricted, and so is a singlet where that lowers it. Each species has the spin that is lowest in ωB97M-V, which is the main method. ωB97M(2) is a double hybrid.", "thermal_terms": "An ideal gas at 1 bar, of rigid rotors with PBE0-D3(BJ)'s unscaled harmonic vibrations. The entropy of modes under about 100 cm⁻¹ is damped by Grimme's formula. Only one conformer counts, so entropies and free energies of floppy molecules are rough. All the methods share these terms, and the spin–orbit shift.", "charges_and_bond_orders": "Intrinsic charges and spin populations come from the DFT code's own form of intrinsic atomic orbitals, and bond orders are Wiberg–Mayer indices in similar orbitals.", "spin_orbit_coupling": "Its shift is that of self-consistent two-component PBE0, in a triple-zeta basis with spin–orbit core potentials on heavy atoms. A light degenerate radical has its first-order lowering instead, and a free F, Cl or Br atom has its hydride's shift plus that lowering (an atom's from the DFT code's built-in PBE atom)."}, "check_against_measurements": "This reaction counts as unchecked, as the check had too few cases like it. On 30 measured exchange enthalpies (nearly all the mean, per ligand, of replacing all of a centre's halides, methyls or hydrides with HF or water), ωB97M-V is off by a mean of 5 kJ/mol (11%), and passes the marks that were set beforehand.", "check_of_the_search": "Of 139 random reactions that were searched again, with 2.5 times the effort and other random starts, 0 of 263 species and 2 of 32 saddles came out over 4 kJ/mol lower. The largest fall in a barrier was 41 kJ/mol (13%). The reaction enthalpies moved by a mean of 0.1 kJ/mol (0.04%). That leaves out 1 whose repeat hadn't ended.", "products_less_reactants": {"enthalpy_at_298_K_kJ_per_mol": {"ωB97M-V": 4.2, "PBE0-D3(BJ)": 3.2, "r²SCAN-D4": 1.8, "ωB97M(2)": 6.7}, "agreement": "The 4 values leave its sign open, as at least one is within 4 kJ/mol of zero. They span 5 kJ/mol, or 114% of ωB97M-V's.", "its_parts_kJ_per_mol": {"ωB97M-V electronic energy": 2.7, "spin–orbit shift": 0.9, "PBE0-D3(BJ) zero-point energy": 3.9, "heating to 298 K": -3.2}, "PBE0-D3(BJ)_entropy_at_298_K_J_per_mol_K": 50, "ωB97M-V_Gibbs_energy_at_1_bar_kJ_per_mol": {"298 K": -11, "500 K": -22, "700 K": -34}, "D3(BJ)_dispersion's_part_of_PBE0's_value_kJ_per_mol": 22.3}, "barrier": {"path": "One step, in the reactant's spin, in which one molecule of the co-reactant binds to the centre, and passes a hydrogen to the leaving ligand's donor atom. No other mechanism was searched, and one may be faster. Any complex of the two reactants isn't calculated here. Where a Lewis acid meets a base such as NH3 or H2O, the barrier from their complex can be higher by 100 kJ/mol or more.", "search": "It's the lowest found in 48 tries with the learned potential OrbMol-v2, refined in PBE0-D3(BJ). Only the potential's own saddle, which lies close by, was followed downhill to both sides.", "check_against_measurements": "This kind of step is unchecked, as the check had no such case. A check on 9 measured activation energies (of β-hydride elimination from alkyls of B, Al and Ga, and of the decay of SiH4, Si2H6 and GeH4) missed its marks, as only 5 gave a saddle in PBE0. With ωB97M-V added for such saddles, 9 of the same cases give one, and ωB97M-V is off by a mean of 10 kJ/mol (6.3%), and most on Si2H6, whose saddle lies under its products. Its changes between like molecules are 83% off, and too few are clear for a verdict.", "from_the_separate_reactants_to_the_saddle_without_tunnelling": {"enthalpy_at_298_K_kJ_per_mol": {"ωB97M-V": 57.9, "PBE0-D3(BJ)": 45.0, "r²SCAN-D4": 39.5, "ωB97M(2)": 59.3}, "agreement": "The 4 values agree on its sign. They span 20 kJ/mol, or 34% of ωB97M-V's.", "its_parts_kJ_per_mol": {"ωB97M-V electronic energy": 63.1, "spin–orbit shift": 2.6, "PBE0-D3(BJ) zero-point energy": -3.2, "heating to 298 K": -4.6}, "PBE0-D3(BJ)_entropy_at_298_K_J_per_mol_K": -163, "ωB97M-V_Gibbs_energy_at_1_bar_kJ_per_mol": {"298 K": 106, "500 K": 139, "700 K": 170}, "D3(BJ)_dispersion's_part_of_PBE0's_value_kJ_per_mol": -16.3}, "saddle_in_PBE0-D3(BJ)": {"imaginary_wavenumber_cm⁻¹": 1034, "breaking": [{"bond": "N–H", "length_Å": 1.386, "order": 0.38}, {"bond": "Bi–N", "length_Å": 2.334, "order": 0.54}], "forming": [{"bond": "N–H", "length_Å": 1.209, "order": 0.51}, {"bond": "Bi–N", "length_Å": 2.556, "order": 0.34}], "moving_hydrogen's_intrinsic_charge_e": 0.28, "centre's_intrinsic_charge_e": 1.12, "atoms_Å": "Bi 0.000 0.000 0.000; C -0.233 4.159 1.612; C -0.926 2.863 1.207; N -0.284 2.161 0.126; C -0.127 2.883 -1.111; C -1.417 3.346 -1.779; H -0.269 4.907 0.817; H 0.816 3.978 1.854; H -0.718 4.590 2.490; H -0.936 2.191 2.069; H -1.982 3.092 0.986; H 0.527 3.757 -0.976; H 0.413 2.234 -1.816; H -1.982 4.020 -1.132; H -1.201 3.882 -2.706; H -2.060 2.496 -2.018; C 3.003 0.158 2.238; C 1.636 0.807 2.410; N 0.493 -0.028 2.084; C 0.397 -1.265 2.834; C 0.312 -1.036 4.335; H 3.128 -0.712 2.885; H 3.797 0.868 2.481; H 3.152 -0.173 1.206; H 1.537 1.165 3.443; H 1.577 1.699 1.781; H -0.509 -1.783 2.519; H 1.226 -1.959 2.626; H 0.123 -1.982 4.846; H -0.501 -0.347 4.575; H 1.235 -0.621 4.743; C -2.829 -0.604 -1.927; C -3.172 -0.031 -0.568; N -2.243 -0.441 0.473; C -2.720 -0.084 1.806; C -3.660 -1.130 2.380; H -3.576 -0.298 -2.662; H -2.801 -1.694 -1.901; H -1.859 -0.249 -2.287; H -3.199 1.064 -0.618; H -4.184 -0.354 -0.291; H -1.857 0.045 2.462; H -3.216 0.891 1.760; H -3.155 -2.094 2.469; H -4.543 -1.272 1.754; H -4.001 -0.832 3.374; N -0.769 -2.433 0.143; H -1.829 -1.572 0.379; H -0.744 -2.898 -0.758; H -0.436 -3.104 0.823"}}, "rates": {"method": "Transition-state theory for this one path, with no tunnelling or recrossing, for a free precursor molecule in 100 Pa of the co-reactant. It's capped where the step or its reverse would outrun the collisions of hard spheres 5 Å across. Where the two bind by over about 90 kJ/mol, most of the precursor can be held as their complex, and reacts more slowly than this. It's the forward rate alone, in the high-pressure limit, so a small molecule at a reactor's pressure can be far slower, and a surface far faster. The rates aren't checked against measurements, and an error of 10 kJ/mol changes one 8-fold at 300 °C. The methods share their entropies, whose error can be tenfold too, and isn't in the spread.", "200 °C": {"log10_of_the_rate_per_s": {"ωB97M-V": -4.9, "PBE0-D3(BJ)": -3.4, "r²SCAN-D4": -2.8, "ωB97M(2)": -5.0}, "spread_across_methods_in_powers_of_ten": 2.2, "in_ωB97M-V": {"set_by": "the saddle", "ΔH_kJ_per_mol": 59, "log10_of_the_prefactor_of_exp(−ΔH/RT)_per_s": 1.6}}, "300 °C": {"log10_of_the_rate_per_s": {"ωB97M-V": -3.6, "PBE0-D3(BJ)": -2.5, "r²SCAN-D4": -2.0, "ωB97M(2)": -3.8}, "spread_across_methods_in_powers_of_ten": 1.8, "in_ωB97M-V": {"set_by": "the saddle", "ΔH_kJ_per_mol": 60, "log10_of_the_prefactor_of_exp(−ΔH/RT)_per_s": 1.8}}, "400 °C": {"log10_of_the_rate_per_s": {"ωB97M-V": -2.7, "PBE0-D3(BJ)": -1.7, "r²SCAN-D4": -1.3, "ωB97M(2)": -2.9}, "spread_across_methods_in_powers_of_ten": 1.5, "in_ωB97M-V": {"set_by": "the saddle", "ΔH_kJ_per_mol": 61, "log10_of_the_prefactor_of_exp(−ΔH/RT)_per_s": 2.0}}}, "species": [{"species": "Bi(NEt2)3", "name": "tris(diethylamido)bismuth", "formula": "C12H30BiN3", "spin": "singlet", "starts_relaxed": {"by the learned potential": 76, "by DFT, until clearly higher": 2}, "in_PBE0-D3(BJ)": {"bonds_to_the_centre": [{"ligand": "NEt2", "count": 2, "distances_Å": {"Bi–N": 2.141}, "bond_order": 0.81, "relaxed_force_constant_N_per_m": 204, "ligand's_intrinsic_charge_e": -0.36}, {"ligand": "NEt2", "count": 1, "distances_Å": {"Bi–N": 2.153}, "bond_order": 0.81, "relaxed_force_constant_N_per_m": 195, "ligand's_intrinsic_charge_e": -0.36}], "angles_degrees": {"N–Bi–N": [90, 91, 105]}, "centre's_charge_e": {"intrinsic": 1.07, "Bader": 1.46}, "dipole_moment_D": 1.12, "highest_filled_level_eV": -5.49, "orbital_gap_eV": 5.11, "zero_point_energy_kJ_per_mol": 1090.3, "entropy_at_298_K_J_per_mol_K": 671, "strongest_harmonic_infrared_bands_[cm⁻¹,km/mol]": [[1034, 131], [2965, 151], [3006, 126], [3108, 122], [3122, 160]], "atoms_Å": "Bi 0.000 0.000 0.000; C 0.189 4.138 1.573; C -0.517 2.830 1.247; N 0.071 2.137 0.121; C -0.053 2.792 -1.163; C -1.474 2.987 -1.679; H 0.084 4.872 0.772; H 1.255 3.967 1.736; H -0.233 4.580 2.479; H -0.447 2.167 2.113; H -1.590 3.029 1.103; H 0.450 3.767 -1.128; H 0.512 2.207 -1.899; H -2.063 3.616 -1.010; H -1.467 3.465 -2.662; H -1.992 2.028 -1.772; C 3.096 -0.297 2.028; C 1.830 0.469 2.394; N 0.571 -0.168 2.053; C 0.336 -1.465 2.662; C 0.109 -1.373 4.163; H 3.157 -1.259 2.540; H 3.982 0.279 2.302; H 3.142 -0.488 0.952; H 1.841 0.679 3.471; H 1.849 1.444 1.901; H -0.558 -1.892 2.200; H 1.151 -2.179 2.470; H -0.130 -2.358 4.572; H -0.718 -0.697 4.385; H 0.994 -1.007 4.687; C -2.435 -1.282 -1.813; C -2.988 -0.661 -0.547; N -2.021 -0.530 0.520; C -2.596 0.041 1.721; C -3.472 -0.935 2.493; H -3.241 -1.471 -2.523; H -1.941 -2.233 -1.598; H -1.714 -0.631 -2.317; H -3.446 0.314 -0.795; H -3.815 -1.291 -0.197; H -1.781 0.365 2.372; H -3.185 0.943 1.482; H -2.901 -1.823 2.772; H -4.338 -1.261 1.914; H -3.847 -0.468 3.407"}}, {"species": "NH3", "name": "ammonia", "formula": "H3N", "smiles": "N", "spin": "singlet"}, {"species": "Bi(NH2)(NEt2)2", "name": "amidobis(diethylamido)bismuth", "formula": "C8H22BiN3", "spin": "singlet", "starts_relaxed": {"by the learned potential": 48, "by DFT, until clearly higher": 2}, "in_PBE0-D3(BJ)": {"bonds_to_the_centre": [{"ligand": "NH2", "count": 1, "distances_Å": {"Bi–N": 2.14}, "bond_order": 0.85, "relaxed_force_constant_N_per_m": 203, "ligand's_intrinsic_charge_e": -0.38}, {"ligand": "NEt2", "count": 1, "distances_Å": {"Bi–N": 2.138}, "bond_order": 0.81, "relaxed_force_constant_N_per_m": 211, "ligand's_intrinsic_charge_e": -0.35}, {"ligand": "NEt2", "count": 1, "distances_Å": {"Bi–N": 2.12}, "bond_order": 0.83, "relaxed_force_constant_N_per_m": 225, "ligand's_intrinsic_charge_e": -0.37}], "angles_degrees": {"N–Bi–N": [87, 90, 104]}, "centre's_charge_e": {"intrinsic": 1.1, "Bader": 1.47}, "dipole_moment_D": 1.34, "highest_filled_level_eV": -5.62, "orbital_gap_eV": 5.08, "zero_point_energy_kJ_per_mol": 792.3, "entropy_at_298_K_J_per_mol_K": 581, "strongest_harmonic_infrared_bands_[cm⁻¹,km/mol]": [[501, 116], [620, 71], [1035, 145], [2965, 176], [3122, 176]], "atoms_Å": "Bi 0.000 0.000 0.000; N -1.057 1.567 1.004; H -1.924 1.241 1.416; H -1.289 2.301 0.344; C 3.231 0.282 -1.766; C 1.999 1.146 -2.008; N 1.242 1.528 -0.833; C 1.943 2.370 0.121; C 2.150 3.786 -0.396; H 3.727 0.045 -2.710; H 3.962 0.780 -1.127; H 2.959 -0.663 -1.287; H 1.318 0.616 -2.680; H 2.300 2.055 -2.545; H 1.339 2.422 1.030; H 2.919 1.953 0.416; H 2.790 3.810 -1.279; H 2.624 4.403 0.370; H 1.192 4.236 -0.660; C -1.234 -1.966 -3.590; C -1.576 -1.493 -2.184; N -1.004 -0.209 -1.855; C -1.526 0.946 -2.545; C -3.003 1.232 -2.306; H -1.650 -2.959 -3.775; H -0.151 -2.011 -3.725; H -1.639 -1.293 -4.347; H -2.670 -1.504 -2.062; H -1.196 -2.233 -1.468; H -0.931 1.809 -2.232; H -1.352 0.848 -3.626; H -3.640 0.422 -2.668; H -3.202 1.364 -1.240; H -3.305 2.144 -2.828"}}, {"species": "HNEt2", "name": "diethylamine", "formula": "C4H11N", "smiles": "CCNCC", "spin": "singlet"}], "run_times": ["search over shapes, conformers and spins, with the learned potential OrbMol-v2, 4 runs (4 to 46 atoms): 11 to 876 s each on 4 vCPUs (AMD EPYC).", "PBE0-D3(BJ) relaxations and vibrations, in the DFT code, 2 runs (34 to 46 atoms): 646 to 1,339 s each on 16 vCPUs (AMD EPYC).", "single points in four functionals, with PBE0's charges and bond orders, in the DFT code, 2 runs (34 to 46 atoms): 232 to 483 s each on 16 vCPUs (AMD EPYC).", "PBE0-D3(BJ) relaxations and vibrations, in the DFT code, 2 runs (4 to 16 atoms): 7 to 40 s each on 4 vCPUs (AMD EPYC).", "single points in four functionals, with PBE0's charges and bond orders, in the DFT code, 2 runs (4 to 16 atoms): 15 to 66 s each on 4 vCPUs (AMD EPYC).", "PBE0 single points without and with spin–orbit coupling, in the DFT code, 3 runs (34 to 50 atoms): 27 to 60 s each on 16 vCPUs (AMD EPYC).", "PBE0 single points without and with spin–orbit coupling, in the DFT code, 2 runs (4 to 16 atoms): 3 to 6 s each on 4 vCPUs (AMD EPYC).", "search for the saddle point, with the learned potential OrbMol-v2 (50 atoms): 3,021 s on 4 vCPUs (AMD EPYC).", "PBE0-D3(BJ) saddle search and vibrations, in the DFT code (50 atoms): 484 s on 32 vCPUs (AMD EPYC).", "single points in four functionals, with PBE0's charges and bond orders, in the DFT code (50 atoms): 306 s on 32 vCPUs (AMD EPYC)."]}